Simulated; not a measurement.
{"property": "XPS core-level shifts at a defect", "host": "zinc-blende InP", "formula": "InP", "space_group": "F-43m", "defect": "N on a site of P next to a vacancy of In", "symbol": "N_P–v_In(-3)", "charge": -3, "series": ["Core-level shifts of N in zinc-blende InP", "Core-level shifts of the host's atoms around a guest on a site of P next to a vacancy of In in zinc-blende InP"], "method": "Every value is calculated by DFT, and not measured, in the plane-wave PAW program VASP 6.6.1. The cell has 216 sites, on a lattice from r²SCAN in our DFT code, with one mean-value k-point, a cutoff of 410 eV and the PAW files In, N and P_GW. The In that gets a hole has In_d instead, whose d shell is in the valence, both with the hole and without, but not in the relaxation or the table of atoms. The start is the lowest state of this charge in an earlier search of many sites, shapes and spins, in r²SCAN and HSE06. Its relaxation is in the meta-GGA r²SCAN, as a closed shell. That state's bonds, charges and core levels are used to choose at most three atoms, within 5.5 Å of the defect. On that structure, r²SCAN, the screened hybrid HSE06 and the GGA PBEsol give each one's binding energy as the difference of two total energies (ΔSCF), without and with a whole core hole. Its electron leaves the cell, the valence electrons relax, and the atoms and the other core electrons are held. The hole has no spin, and there is no spin–orbit coupling. Such an energy holds a constant of the PAW file, so only its shift is given, from a reference in the same supercell. Our own code aligns each cell with the perfect one by its far atoms' core levels, and takes out the potential of a charged defect's images, as Kumagai and Oba's point charges (Phys. Rev. B 89, 195205) in the crystal's calculated static permittivity. Bader charges are from critic2, with the smooth valence density summed in the whole density's basins, so they can differ from all-electron ones. The warm-ups start from neutral atoms' density, which in a charged cell draws a harmless warning from VASP's mixer (BRMIX).", "definitions": "A positive shift is to a higher binding energy. It's that between two peaks of one sample, with one Fermi level, in the limit of few defects. A defect that moves the Fermi level also moves all the peaks together, which isn't counted. A charged defect's own potential is counted, with no screening by free carriers or by a nearby defect of the other sign. The initial-state part is from the Kohn–Sham core level in the ground state, and the screening part is the rest, which is negative where the electrons screen the hole better than at the reference. The final state is the one that an SCF with a closed shell reached, and there are no satellites, widths or intensities. Few atoms lie beside a dilute defect, so a shift doesn't show that its peak could be seen. A small v is a vacancy.", "lab_check": "This method missed its lab check, whose mark was a mean miss of 25%. On 36 shifts of a host's atom with one or two known bonds changed, r²SCAN's mean miss was 0.63 eV, or 56% of the measured shifts' mean size (59% in HSE06 and 52% in PBEsol). Of the 34 that were measured at 0.3 eV or more, it gave 33 the right sign and 1 almost no shift, but it gave the smaller shift of Si–H in silicon the wrong sign. All are lines of O, C, Si, Ge or As, so no metal's line was checked, and none was measured at a lone defect in a bulk crystal. They are of the same bond at a surface, at an interface or in a film, where its strain, screening and charge differ. Our shift was too large in 13 of the 14 where our defect was charged (mostly O–H), and too small in 15 of the 22 where it was neutral. On 6 shifts between two forms of a guest, mostly in heavily doped or implanted samples, r²SCAN's mean miss was 2.55 eV (89%), with every sign right. Most of that miss is from two shifts in SiO₂ between forms of opposite charge, which it made about 2.5 times too large.", "known_error": "In our tests in r²SCAN, a cell about twice as large moved 35 shifts at 16 charged defects by a mean 0.02 eV (1.5% of their mean size) and at most 0.08, and 12 shifts at 6 neutral ones by a mean 0.04 eV (6%) and at most 0.15, at a deep defect in silicon. A cutoff of 600 eV with harder PAW files for the light elements moved 20 shifts by a mean 0.01 eV (0.7%). Like atoms' core levels in the perfect cells differ by up to 0.04 eV, and mostly by under 0.01, so a shift of under 0.1 eV means little. Searching 61 defects again, with three times the random moves, found a lower state at 7 of their 183 stable charges (4%).", "notes": ["With one k-point, atoms that should be alike beside a deep defect in silicon can differ in their places and shifts, and the most shifted of them is the one given. This host's narrow gap probably gives it the same error.", "In our tests on a few gas molecules, the frozen core of this PAW file for P made P 2p shifts about 8% larger than all-electron ΔSCF's in PySCF."], "lines": [{"line": "N 1s", "atom": "N1", "which": "the defect's own N", "neighbours_in_r²SCAN": "3 In at 2.12 Å", "Bader_charge_in_r²SCAN_e": -1.22, "against": "the line of N_P(0) in the same crystal", "shift_eV": {"r²SCAN": -1.79, "HSE06": -1.87, "PBEsol": -1.69}, "agreement_between_methods": "The three methods agree on the sign. They span 0.18 eV, or 10% of their mean size.", "parts_in_r²SCAN_eV": {"initial_state": -1.9, "screening": 0.11}, "alignment_and_images_included_in_r²SCAN_eV": -0.56, "reference_sites_in_r²SCAN": [{"neighbours": "4 In at 2.25 Å", "Bader_charge_e": -1.27}]}, {"line": "In 3d", "atom": "In3", "which": "the In whose bonds the defect changes most, or one of several such, which is on or near a site of its own, 2.1 Å from the nearest part of the defect", "neighbours_in_r²SCAN": "1 N at 2.12 Å and 3 P at 2.61 to 2.62 Å", "Bader_charge_in_r²SCAN_e": 1.0, "against": "the line of In in the perfect crystal", "shift_eV": {"r²SCAN": -0.87, "HSE06": -0.88, "PBEsol": -0.82}, "agreement_between_methods": "The three methods agree on the sign. They span 0.06 eV, or 7% of their mean size.", "parts_in_r²SCAN_eV": {"initial_state": -0.97, "screening": 0.1}, "alignment_and_images_included_in_r²SCAN_eV": -0.58, "reference_sites_in_r²SCAN": [{"neighbours": "4 P at 2.56 Å", "Bader_charge_e": 0.82}]}, {"line": "P 2p", "atom": "P5", "which": "the P whose bonds the defect changes most, or one of several such, which is on or near a site of its own, 2.2 Å from the nearest part of the defect", "neighbours_in_r²SCAN": "3 In at 2.52 to 2.53 Å", "Bader_charge_in_r²SCAN_e": -0.66, "against": "the line of P in the perfect crystal", "shift_eV": {"r²SCAN": -1.2, "HSE06": -1.24, "PBEsol": -1.11}, "agreement_between_methods": "The three methods agree on the sign. They span 0.13 eV, or 11% of their mean size.", "parts_in_r²SCAN_eV": {"initial_state": -1.17, "screening": -0.03}, "alignment_and_images_included_in_r²SCAN_eV": -0.58, "reference_sites_in_r²SCAN": [{"neighbours": "4 In at 2.56 Å", "Bader_charge_e": -0.82}]}], "structure_in_r²SCAN": {"shape": "One N lies 0.33 Å from a 4-fold site of P, with 3 In at 2.12 Å. A 4-fold site of In is empty, 2.89 Å from the N.", "largest_force_eV_per_Å": 0.03, "references": {"N_P(0)": "One N lies on a 4-fold site of P, with 4 In at 2.25 Å."}, "primitive_cell_Å": ["2.9534 -2.9534 0.0000", "-2.9534 0.0000 -2.9533", "2.9534 2.9534 0.0000"], "supercell_matrix": [[-3, -6, -3], [-3, 0, 3], [-3, 0, -3]], "nearest_image_Å": 17.7}, "run_times": ["r²SCAN relaxation in VASP, with core levels and a triplet's single point, 2 runs (215 to 216 atoms): 1,974 to 4,178 s each on 16 vCPUs (AMD EPYC).", "r²SCAN relaxation of the perfect cell in VASP, with core levels (216 atoms): 463 s on 16 vCPUs (Intel Xeon).", "r²SCAN single point in VASP, and its Bader charges in critic2, 3 runs (215 to 216 atoms): 436 to 864 s each on 16 vCPUs (AMD EPYC, Intel Xeon).", "r²SCAN single points without a core hole and with each, in VASP, from a semilocal warm-up, 5 runs (215 to 216 atoms): 1,508 to 2,532 s each on 16 vCPUs (AMD EPYC, Intel Xeon).", "HSE06 single point without a core hole, in VASP, from a semilocal warm-up, 5 runs (215 to 216 atoms): 1,694 to 4,227 s each on 16 vCPUs (AMD EPYC, Intel Xeon).", "HSE06 single point with a core hole, in VASP, from a semilocal warm-up, 6 runs (215 to 216 atoms): 1,981 to 3,615 s each on 16 vCPUs (AMD EPYC, Intel Xeon).", "PBEsol single points without a core hole and with each, in VASP, from a semilocal warm-up, 5 runs (215 to 216 atoms): 555 to 1,979 s each on 16 vCPUs (AMD EPYC).", "PBEsol single point without a core hole, in VASP, from a semilocal warm-up (216 atoms): 196 s on 16 vCPUs (Intel Xeon)."]}